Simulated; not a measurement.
{"formula": "TlYCu2F8", "space_group": "I422", "property": "band gap", "method": {"name": "HSE06, without phonons or spin–orbit coupling, but for the values that name the coupling", "program": "dft", "known_error": "In our tests on 44 magnetic insulators of 3d metals, HSE06 missed the measured gap, mostly an edge of absorption, by 0.7 eV on average, and was usually too wide."}, "notes": ["Whether the gap is direct is judged in the zone of the magnetic cell, which is twice as large as the crystal's primitive cell and folds its bands.", "Excitations within a partly filled d shell can absorb light far below this gap.", "That is with the moments along c, and is only an estimate, since a magnet's band edges may be other states in the two methods.", "The remaining notes are on the crystal's structure and ground state.", "r²SCAN can choose the wrong magnetic order, or give one to a crystal that really has none."], "values": {"band_gap_eV": 3.87, "gap_type": "direct", "least_direct_gap_eV": 3.87, "band_gap_with_spin_orbit_eV": 3.86, "sizes_of_the_largest_moments_within_atomic_spheres_μB": {"Cu": 0.82}}, "structure": {"cell": {"a": 5.823, "c": 10.16}, "sites": [["Tl", "2a", 0, 0, 0], ["Y", "2b", 0, 0, 0.5], ["Cu", "4d", 0, 0.5, 0.25], ["F", "16k", 0.1287, 0.3006, 0.6235]], "relaxed_in": "r²SCAN", "starting_structure": "a calculated one, made by putting other elements into a structure from the Materials Project or the Crystallography Open Database and relaxing it with the learned potential PET-OMat"}, "ground_state": {"method": "r²SCAN", "program": "dft", "energy_above_hull_meV_per_atom": 37, "band_gap_eV": 1.92, "band_gap_with_spin_orbit_eV": 1.9, "magnetic_order": "antiferromagnetic"}, "notes_on_the_results": {"notes": ["The gap with spin–orbit coupling is HSE06's, less the 0.01 eV that the coupling takes from the gap in r²SCAN on this structure."]}, "run_times": {"this_property": ["HSE06 single point with band energies (24 atoms, 18 k-points, bands at 6 k-points, spin-polarised): 2.0 min on 16 vCPUs (Intel Xeon)."]}}